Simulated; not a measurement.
{"formula": "ScAl", "space_group": "P4/mmm", "property": "altermagnetism and spin splitting", "method": {"name": "r²SCAN", "program": "dft", "known_error": "Its classing of a given order agreed with a second analysis for all 137 antiferromagnets in our tests, so it is as sure as the calculated order and structure."}, "caution": "The crystal's structure or ground state is in some doubt; see the notes after the results.", "values": {"is_altermagnet": false, "largest_spin_moment_within_a_sphere_μB": 0.25}, "structure": {"cell": {"a": 3.058, "c": 4.14}, "sites": [["Sc", "1a", 0, 0, 0], ["Al", "1d", 0.5, 0.5, 0.5]], "relaxed_in": "r²SCAN", "starting_structure": "a guess, made by putting other elements into another crystal's structure, and relaxing or resizing it with learned potentials"}, "ground_state": {"method": "r²SCAN", "program": "dft", "energy_above_hull_meV_per_atom": 6, "magnetic_order": "antiferromagnetic"}, "notes_on_the_results": {"notes": ["In the calculated order, spins are parallel out to 3.06 Å, and opposed in all of the Sc–Sc pairs at 4.14 Å and in none at 4.32 Å. The real crystal's pattern can be another.", "It isn't an altermagnet, since a translation takes one spin's atoms to the other's, which makes the two spins' bands the same at every k-point. None of the orders that were searched is one.", "The remaining notes are on the crystal's structure and ground state.", "The crystal lies 6 meV per atom above another structure of this formula, one from OQMD in space group Pbam.", "DFT often gives a metal weak moments that the real one lacks, so this one's may not be real."]}}